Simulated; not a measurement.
{"material": "amorphous Hf₄₂Ti₂₄Si₁₉Al₁₅ oxide", "nominal_atomic_percent": {"Al": 5.13, "Hf": 14.36, "O": 65.81, "Si": 6.5, "Ti": 8.21}, "how_its_cells_were_made": "The learned potential PET-MAD-S 1.6 cooled 6 melts of about 99 atoms (starting temperature 3800 to 4200 K) at 83 to 93 K/ps, with its pressure corrected to DFT's, to 45% of their starting temperature, and then to 300 K in a few ps. VASP, in r²SCAN+rVV10 without spin, then relaxed each glass's atoms and volume at 0 K. Springs kept the hot anions from pairing. So fast a quench leaves more disorder than a real glass has, and the composition may really crystallise or unmix.", "cell": "Number 2 of 6. One cell's values scatter about the glass's.", "atoms_in_the_cell": {"Al": 4, "Hf": 14, "O": 64, "Si": 7, "Ti": 8}, "structure": {"method": "A learned potential's quench, last relaxed in r²SCAN+rVV10 by our DFT code.", "cubic_cell_side_angstrom": 10.747, "positions_angstrom": {"Al": [[8.89, 1.08, 7.82], [10.17, 1.92, 5.58], [2.35, 10.16, 8.81], [1.11, 1.92, 8.47]], "Hf": [[1.13, 9.9, 4.27], [3.96, 9.5, 3.35], [9.01, 3.26, 10.59], [8.07, 3.36, 3.01], [2.48, 6.23, 2.81], [4.71, 3.9, 3.8], [8.46, 6.62, 10.19], [6.7, 0.85, 5.04], [5.77, 5.02, 0.96], [1.16, 7.37, 10.34], [0.27, 7.68, 7.0], [6.86, 9.35, 2.67], [10.28, 4.9, 5.05], [0.41, 4.8, 8.37]], "O": [[9.75, 7.93, 0.16], [3.01, 4.96, 4.42], [6.54, 9.39, 7.32], [2.01, 5.61, 9.47], [1.97, 1.9, 1.43], [8.84, 1.31, 0.14], [1.06, 9.15, 0.63], [5.19, 0.8, 6.33], [8.38, 1.18, 6.13], [7.9, 7.61, 3.07], [9.17, 5.17, 3.18], [5.0, 9.23, 1.45], [10.01, 6.9, 5.35], [5.3, 5.51, 5.04], [3.93, 9.59, 7.6], [7.83, 7.73, 8.72], [3.16, 7.6, 0.28], [0.15, 0.71, 4.61], [3.67, 2.72, 5.17], [0.01, 3.12, 9.45], [2.63, 8.01, 3.66], [9.88, 3.21, 1.75], [9.86, 5.25, 0.26], [5.25, 8.67, 9.63], [6.91, 6.57, 0.65], [6.78, 4.32, 7.03], [8.12, 4.82, 9.27], [1.17, 9.02, 6.0], [1.45, 8.61, 8.68], [10.31, 8.77, 3.51], [9.47, 4.43, 7.1], [10.46, 6.67, 8.81], [7.3, 3.63, 0.96], [3.26, 10.16, 10.4], [1.96, 3.42, 7.86], [4.91, 5.02, 9.88], [4.26, 3.27, 1.88], [7.4, 6.93, 5.41], [8.46, 9.77, 1.48], [10.54, 1.51, 7.34], [1.04, 5.71, 6.63], [5.6, 10.74, 3.51], [8.19, 1.27, 2.75], [0.81, 3.27, 5.49], [3.2, 10.4, 5.07], [9.19, 3.17, 4.7], [3.1, 3.08, 10.23], [9.15, 8.73, 6.69], [8.17, 2.52, 8.55], [3.95, 4.67, 7.23], [0.77, 6.85, 1.62], [2.55, 0.76, 7.52], [7.73, 9.76, 4.48], [6.57, 4.84, 3.02], [1.93, 4.53, 1.47], [10.6, 0.14, 1.74], [0.81, 5.32, 3.6], [4.43, 5.78, 2.35], [2.38, 10.36, 2.51], [8.6, 10.35, 8.64], [6.38, 2.64, 4.19], [5.08, 7.2, 7.46], [5.47, 8.09, 3.71], [1.25, 0.62, 9.69]], "Si": [[8.06, 9.07, 7.87], [8.09, 4.0, 7.87], [5.25, 8.69, 8.02], [2.81, 3.22, 1.09], [4.17, 8.85, 0.1], [3.73, 0.16, 6.53], [9.02, 0.59, 1.54]], "Ti": [[3.41, 4.47, 9.09], [10.32, 8.81, 1.64], [1.61, 0.25, 0.83], [10.6, 4.95, 1.98], [6.47, 6.58, 3.89], [8.73, 8.12, 4.77], [5.47, 5.57, 6.81], [2.52, 3.86, 5.88]]}}, "density": {"method": "The volume that VASP's r²SCAN+rVV10 gave after the learned potential's quench.", "known_error": "It was 4% from the measured density (root mean square) in 45 oxide glasses and dense films.", "g_per_cm3": 5.63}, "thermal_conductivity": {"method": "Calculated by the harmonic theory of Allen and Feldman, in r²SCAN+rVV10 without spin, by our plane-wave PAW DFT code. That relaxed the cell's atoms again at its volume, to 0.003 eV/Å, and found its force constants by perturbation theory, at 500 eV and Γ. They were interpolated to 4×4×4 wavevectors, with the long-ranged forces of the Born charges. A mode's diffusivity sums its couplings to the others by the heat flux, and we gave that sum's delta function a Gaussian's standard deviation of 1.3 meV, which is four spacings of the lower half of the modes. The modes have Bose–Einstein statistics, and the structure is frozen at every temperature. Anharmonicity, the long free paths of sound waves, any electrons' heat and a film's interfaces are left out.", "known_error": "It usually reads low, and it failed its check on films. For about 55 bulk oxide glasses at room temperature, it gave a median 0.8 of the measured value, and 0.65 to 1.1 for eight in ten. About a quarter of those were measured as diffusivities, which we multiplied by our own heat capacities. For 19 oxide and nitride films the median was 0.8 too, but that range was 0.5 to 1.6, and it predicted the changes between one laboratory's films no better than assuming none. In–Zn and In–Ga–Zn oxides read 0.45 to 0.75, and no oxide of Hf or Zr could be checked. Other temperatures are nearly unchecked, and the cold values can be much lower still, as Si₃N₄'s was at 100 K.", "at_300_k_w_per_m_k": 0.748, "along_x_y_and_z_at_300_k_w_per_m_k": [0.783, 0.749, 0.713], "by_temperature_w_per_m_k": {"100 K": 0.351, "150 K": 0.494, "200 K": 0.604, "250 K": 0.686, "300 K": 0.748, "400 K": 0.83, "500 K": 0.878, "600 K": 0.908}}, "dielectric_response": {"method": "Perturbation theory in r²SCAN+rVV10 by our DFT code, on a shifted 2×2×2 mesh, with the ions' part from the harmonic modes at Γ. One soft mode can dominate that part in a cell.", "known_error": "These weren't themselves checked against measurements. In 356 oxide cells both constants were a median 2% above those of a method in VASP, whose static constant erred by about 25% against measured oxides. That one was 1.6 to 1.8 times too high for five of nine films with much La or Zr, and only 0.4 to 0.6 of the four highest measured constants, those of Nb₂O₅, SrTa₂O₆, LaLuO₃ and a bismuth borate.", "electronic_dielectric_constant": 3.71, "static_dielectric_constant": 13.2, "mean_born_charges_e": {"Al": 3.19, "Hf": 4.82, "O": -2.23, "Si": 3.67, "Ti": 4.56}}, "run_times": ["r²SCAN+rVV10 relaxation, perturbation theory with a field and Allen–Feldman sums in our DFT code (97 atoms): 621 s on 16 vCPUs (AMD EPYC)."]}